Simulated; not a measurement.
{"formula": "Sr2AgZn", "space_group": "P2_1/m", "property": "electric field gradients and quadrupole couplings", "method": {"name": "r²SCAN", "program": "dft", "known_error": "In our tests on 74 crystals, 83 quadrupole couplings of various elements lay typically 10% from the measured ones, and within 25% four times in five, though small ones can be far off."}, "notes": ["The gradients are for atoms at rest. Vzz is the tensor's principal value of largest size. A coupling is the size of eQVzz/h, for the isotope's tabulated quadrupole moment Q (Stone, IAEA, INDC(NDS)-0833, 2021). A site's number counts its element's sites in the structure's order."], "caution": "Some of these results are doubtful; see the notes after them.", "structure": {"cell": {"a": 6.373, "b": 4.618, "c": 9.112, "beta": 109.29}, "sites": [["Sr", "2e", 0.2126, 0.25, 0.4294], ["Sr", "2e", 0.7136, 0.25, 0.9286], ["Ag", "2e", 0.1616, 0.25, 0.7801], ["Zn", "2e", 0.6585, 0.25, 0.2799]], "relaxed_in": "r²SCAN", "starting_structure": "a calculated one from the Alexandria database"}, "values": {"sites": {"Sr1": {"Vzz_1e21_V_per_m2": -1.52, "asymmetry": 0.76, "isotope": "87Sr", "quadrupole_coupling_size_MHz": 11.2, "highest_NQR_line_MHz": 1.78}, "Sr2": {"Vzz_1e21_V_per_m2": -1.65, "asymmetry": 0.81, "isotope": "87Sr", "quadrupole_coupling_size_MHz": 12.2, "highest_NQR_line_MHz": 1.91}, "Ag": {"Vzz_1e21_V_per_m2": -5.59, "asymmetry": 0.78}, "Zn": {"Vzz_1e21_V_per_m2": 2.94, "asymmetry": 0.55, "Vzz_axis": "at 89° to its shortest bond (to Ag)", "isotope": "67Zn", "quadrupole_coupling_size_MHz": 8.68, "highest_NQR_line_MHz": 2.47}}}, "ground_state": {"method": "r²SCAN", "program": "dft", "energy_above_hull_meV_per_atom": 6, "magnetic_order": "none"}, "notes_on_the_results": {"notes": ["At Zn, a coarser mesh of k-points changes the gradient by 9%.", "At Sr1, Sr2 and Ag, a coarser mesh of k-points may change the gradient by up to a quarter, or by 0.04 × 10²¹ V/m² where it is small.", "Where the asymmetry is near 1, Vzz's sign and axis say little."]}, "run_times": {"this_property": ["r²SCAN single point with electric field gradients, 2 runs (8 atoms): 20 s (756 k-points) and 42 s (1,584 k-points) on 16 vCPUs (AMD EPYC)."]}}